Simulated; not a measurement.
{"formula": "SiOF2", "space_group": "Pnna", "property": "effective masses", "method": {"name": "r²SCAN+rVV10 without spin–orbit coupling or phonons, as the bare bands' conductivity masses, averaged over each edge's carriers at 300 K", "program": "The DFT code and BoltzTraP2 26.3.1", "known_error": "We have no test on bands as narrow as its holes', whose masses depend strongly on the functional, and whose real carriers often hop as small polarons, while in our tests the electrons' masses of 12 semiconductors were 8% off HSE06's."}, "notes": ["A carrier's mass is the harmonic mean over directions.", "The distance to the next band is the least at one k-point, among the states within 0.1 eV of the edge.", "Values are capped at 50 mₑ. A heavier mass is only rough, and the interpolation's noise can make it far too light.", "The remaining notes are on the crystal's structure and ground state.", "The gap of a halide in r²SCAN+rVV10 is typically 25 to 35% too narrow, by our tests."], "structure": {"cell": {"a": 4.6, "b": 4.613, "c": 12.118}, "sites": [["Si", "4c", 0.25, 0, 0.1745], ["O", "4d", 0.1063, 0.25, 0.25], ["F", "8e", 0.0107, 0.6431, 0.3994]], "relaxed_in": "r²SCAN+rVV10", "starting_structure": "a calculated one from the Alexandria database"}, "values": {"electron_mass_mₑ": 0.64, "electron_masses_by_direction_mₑ": {"along b": 0.6, "along a": 0.65, "along c": 0.67}, "electron_density_of_states_mass_mₑ": 0.64, "effective_density_of_conduction_states_at_300_K_per_cm3": 1.3e+19, "conduction_bottom_at": "Γ", "distance_to_the_next_conduction_band_eV": 0.64, "hole_mass_mₑ": 10, "hole_masses_by_direction_mₑ": {"along b": 4.6, "along a": 17, "along c": "over 50"}, "hole_density_of_states_mass_mₑ": 10, "effective_density_of_valence_states_at_300_K_per_cm3": 8.2e+20, "valence_top_at": "Γ", "distance_to_the_next_valence_band_eV": 0.0}, "ground_state": {"method": "r²SCAN+rVV10", "program": "dft", "energy_above_hull_meV_per_atom": 63, "magnetic_order": "none"}, "notes_on_the_results": {"notes": ["Holes, whose edge lies at Γ: 4.59 mₑ along b, 16.9 along a and 73 along c, with a harmonic mean of 10.3. Their density-of-states mass, with all bands and valleys, is 10.2 mₑ. At the edge's own wavevector, the next band lies 0.03 eV lower. Among the states within 0.1 eV of the edge, that vertical distance falls to zero.", "The remaining notes are on the crystal's structure and ground state.", "The crystal lies 63 meV per atom above another structure of this formula, one from our own calculations in space group P2_12_12_1."]}, "run_times": {"this_property": ["r²SCAN+rVV10 single point with band energies, 5 runs (16 atoms, 32 k-points): from 6 s (bands at 48 k-points) to 14 s (bands at 320 k-points) on 16 vCPUs (AMD EPYC), summing to 49 s.", "r²SCAN+rVV10 single point with band energies (16 atoms, 32 k-points, bands at 21 k-points): 14 s on 4 vCPUs (AMD EPYC).", "BoltzTraP2, band interpolation and Boltzmann transport (16 atoms, 6 bands, 461 irreducible k-points): 12 s on 4 vCPUs (Intel Xeon).", "Together these used 15 vCPU-minutes."]}}